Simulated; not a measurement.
{"material": "amorphous Nb₀.₈Hf₀.₂O₂.₄ on InAs", "family": "amorphous insulators on silicon, germanium and other cubic channels", "design": {"channel": "InAs", "host": "Nb", "guest": "Hf", "share": 0.2, "nitrogen": 0}, "what": "one periodic stack of amorphous Nb₀.₈Hf₀.₂O₂.₄ and InAs(001), with two interfaces", "formula": "Hf9In48Nb36As40O120", "method": "A stack is periodic, with two abrupt interfaces on InAs(001), and has no native oxide, interlayer, hydrogen or fixed charge. Both of the channel's faces end in In. The insulator has just enough extra anions to take the electrons of the faces' cut bonds. The insulator was melted and quenched between the faces by the learned potential PET-MAD, with every mass set to 25 u, under restraints that keep the channel whole, its back bonds free of anions, the anions apart and the film unpolarised. Then r²SCAN relaxed it for up to about eight steps at one k-point, with the channel's inner planes held, and lined up the two sides by the potentials at their atoms. The insulator's edges are medians over 6 cells of the glass alone, which PET-MAD quenched and r²SCAN relaxed. They are from PBE0 with 1/ε∞ of exact exchange, in one snapshot of PET-MAD's zero-point and 300 K vibrations. The channel's edges are HSE06's at r²SCAN's lattice, with the valence edge raised as spin–orbit coupling raises r²SCAN's. The code is our DFT code, but for the channel's lattice and spin–orbit shift and the glass's ε∞, which are VASP's.", "check_against_measurements": {"summary": "This method failed its check, against internal photoemission from one group on 12 channels and photoemission from seven groups on silicon. Between channels, a change in the insulator's conduction edge over the channel's valence edge was 0.68 eV off (root mean square), where 0.5 was allowed and predicting no change gives 0.70. A change of insulator was 0.69 eV off for electrons, against 0.64, and 0.87 for holes, against 0.92. Without silica, both were about twice as far off as predicting no change. Against internal photoemission, the conduction edges of insulators other than silica lay 0.5 eV too low on silicon, on average, and 0.5 eV too high on germanium. Barriers for holes were 0.7 eV too high on average, and Al₂O₃'s and HfO₂'s on silicon 0.9 to 2.3 eV too high. Nine of the alloy channels weren't compared, SiGe among them. The channel's gap, which the barrier for electrons subtracts, is unchecked, as are the density, the permittivity and the bonds.", "properties": {}}, "caveats": ["The potential feels no long-range field, and it sets where the ions near the interface end up, and so the interface's dipole. Melting eight pairs again in r²SCAN moved their mean barriers by up to 0.7 eV, and the standard errors leave that out.", "A stack has a gap if r²SCAN gives it over 0.3 eV at its one k-point. The others are averaged in, and the mean is unsound if they are the majority.", "By our own rule, a cell is partly crystallised if its cations' strongest Bragg peak is over half a perfect crystal's. Glassy ones have 0.15 to 0.4 of it, and some lie between.", "The hybrid's gaps of these glasses can miss those of real films by about 2 eV either way. Silica's is 9.9 eV against a measured 8.9 (Afanas'ev and Stesmans, 2000)."], "this_stack": {"electron_barrier_ev": 1.952, "hole_barrier_ev": 2.951, "r2scan_gap_at_one_k_point_ev": 1.128}, "mean_of_all_stacks": {"electron_barrier_ev": 2.033, "hole_barrier_ev": 2.87, "percent_with_a_gap": 100.0}, "partly_crystallised": false, "strongest_bragg_peak_of_the_cations": 0.201, "mean_atom_of_the_channel_faces": {"bonds_to_insulator_anions": 2.625, "bonds_to_insulator_cations": 0.125, "bonds_along_the_face": 0.0, "share_with_under_four_bonds": 0.0}, "largest_force_left_ev_angstrom": 0.275, "quench_ps": 13.8, "structure_from_learned_potential": {"lattice_angstrom": [[12.219, 0.0, 0.0], [0.0, 12.219, 0.0], [0.0, 0.0, 38.756]], "sites_fractional": [["In", 0.9797, 0.9757, 0.3898], ["In", 0.2576, 0.2808, 0.3942], ["In", 0.9791, 0.4738, 0.403], ["In", 0.2838, 0.7964, 0.3965], ["In", 0.5112, 0.0177, 0.3956], ["In", 0.7514, 0.241, 0.3992], ["In", 0.4901, 0.4972, 0.384], ["In", 0.7371, 0.7473, 0.4018], ["As", 0.1193, 0.3864, 0.3544], ["As", 0.3733, 0.1322, 0.3565], ["As", 0.1196, 0.86, 0.3539], ["As", 0.3692, 0.6407, 0.3527], ["As", 0.6252, 0.3612, 0.3533], ["As", 0.8765, 0.1299, 0.3536], ["As", 0.6261, 0.8753, 0.3564], ["As", 0.8727, 0.6215, 0.3611], ["In", 0.0046, 0.2527, 0.315], ["In", 0.2457, 0.9997, 0.3167], ["In", 0.991, 0.7383, 0.3156], ["In", 0.2501, 0.5039, 0.315], ["In", 0.4971, 0.2459, 0.3139], ["In", 0.7509, 0.9997, 0.316], ["In", 0.5049, 0.7538, 0.3147], ["In", 0.749, 0.5002, 0.3171], ["As", 0.125, 0.125, 0.2759], ["As", 0.375, 0.375, 0.2759], ["As", 0.125, 0.625, 0.2759], ["As", 0.375, 0.875, 0.2759], ["As", 0.625, 0.125, 0.2759], ["As", 0.875, 0.375, 0.2759], ["As", 0.625, 0.625, 0.2759], ["As", 0.875, 0.875, 0.2759], ["In", 0.0, 0.0, 0.2365], ["In", 0.25, 0.25, 0.2365], ["In", 0.0, 0.5, 0.2365], ["In", 0.25, 0.75, 0.2365], ["In", 0.5, 0.0, 0.2365], ["In", 0.75, 0.25, 0.2365], ["In", 0.5, 0.5, 0.2365], ["In", 0.75, 0.75, 0.2365], ["As", 0.125, 0.375, 0.197], ["As", 0.375, 0.125, 0.197], ["As", 0.125, 0.875, 0.197], ["As", 0.375, 0.625, 0.197], ["As", 0.625, 0.375, 0.197], ["As", 0.875, 0.125, 0.197], ["As", 0.625, 0.875, 0.197], ["As", 0.875, 0.625, 0.197], ["In", 0.0, 0.25, 0.1576], ["In", 0.25, 0.0, 0.1576], ["In", 0.0, 0.75, 0.1576], ["In", 0.25, 0.5, 0.1576], ["In", 0.5, 0.25, 0.1576], ["In", 0.75, 0.0, 0.1576], ["In", 0.5, 0.75, 0.1576], ["In", 0.75, 0.5, 0.1576], ["As", 0.125, 0.125, 0.1182], ["As", 0.375, 0.375, 0.1182], ["As", 0.125, 0.625, 0.1182], ["As", 0.375, 0.875, 0.1182], ["As", 0.625, 0.125, 0.1182], ["As", 0.875, 0.375, 0.1182], ["As", 0.625, 0.625, 0.1182], ["As", 0.875, 0.875, 0.1182], ["In", 0.9957, 0.0007, 0.0784], ["In", 0.2501, 0.2505, 0.0822], ["In", 0.9958, 0.5071, 0.0799], ["In", 0.2491, 0.7492, 0.0801], ["In", 0.5008, 0.0031, 0.0784], ["In", 0.7498, 0.2469, 0.0801], ["In", 0.4975, 0.5064, 0.0808], ["In", 0.7416, 0.7559, 0.0782], ["As", 0.1353, 0.3864, 0.0439], ["As", 0.3635, 0.1259, 0.0418], ["As", 0.1206, 0.8669, 0.0416], ["As", 0.381, 0.6341, 0.0401], ["As", 0.6166, 0.3734, 0.0449], ["As", 0.8659, 0.1242, 0.0389], ["As", 0.6334, 0.8935, 0.0368], ["As", 0.8698, 0.6262, 0.0394], ["In", 0.0377, 0.2259, 0.0143], ["In", 0.2397, 0.9987, 0.0035], ["In", 0.9694, 0.7771, 0.0018], ["In", 0.2659, 0.4983, 0.0034], ["In", 0.4674, 0.2779, 0.0075], ["In", 0.7736, 0.9938, 0.9876], ["In", 0.481, 0.7866, 0.0037], ["In", 0.7552, 0.4771, 0.0066], ["O", 0.6803, 0.186, 0.7657], ["O", 0.0117, 0.5774, 0.5617], ["O", 0.4451, 0.3884, 0.7256], ["O", 0.5658, 0.7059, 0.5412], ["Nb", 0.9641, 0.7506, 0.91], ["Nb", 0.0152, 0.1866, 0.4469], ["O", 0.8604, 0.2249, 0.7209], ["Nb", 0.2289, 0.6406, 0.9194], ["Hf", 0.163, 0.5602, 0.5324], ["O", 0.2612, 0.5176, 0.4921], ["O", 0.0995, 0.1945, 0.5616], ["O", 0.6476, 0.5687, 0.9786], ["O", 0.2865, 0.0256, 0.8935], ["O", 0.3863, 0.8506, 0.572], ["Nb", 0.9023, 0.282, 0.9448], ["Hf", 0.32, 0.2659, 0.7365], ["Nb", 0.3289, 0.9236, 0.9313], ["O", 0.375, 0.6062, 0.7456], ["O", 0.7088, 0.2768, 0.8912], ["O", 0.5986, 0.5861, 0.7197], ["O", 0.9558, 0.7005, 0.9543], ["Nb", 0.5972, 0.8929, 0.7801], ["Nb", 0.6372, 0.7396, 0.715], ["Nb", 0.7069, 0.4999, 0.4436], ["Nb", 0.4945, 0.507, 0.7475], ["Nb", 0.0951, 0.0589, 0.7484], ["Nb", 0.2583, 0.532, 0.4444], ["Nb", 0.1704, 0.3073, 0.5876], ["Nb", 0.1003, 0.0797, 0.5284], ["O", 0.5464, 0.1166, 0.8875], ["O", 0.2329, 0.4111, 0.7463], ["Nb", 0.5332, 0.1748, 0.7773], ["O", 0.7292, 0.7073, 0.4555], ["O", 0.1544, 0.9303, 0.7662], ["O", 0.2601, 0.265, 0.919], ["Hf", 0.7142, 0.7744, 0.8554], ["O", 0.2787, 0.2297, 0.6875], ["Hf", 0.1081, 0.7869, 0.7435], ["O", 0.5002, 0.2738, 0.9246], ["O", 0.812, 0.9753, 0.5704], ["O", 0.0299, 0.0381, 0.4365], ["O", 0.508, 0.9325, 0.5113], ["O", 0.976, 0.3092, 0.4205], ["O", 0.738, 0.0992, 0.6271], ["O", 0.4117, 0.0769, 0.4406], ["Nb", 0.3211, 0.1519, 0.6496], ["O", 0.6532, 0.1054, 0.4129], ["Nb", 0.7933, 0.1121, 0.7349], ["Nb", 0.8919, 0.8682, 0.6777], ["O", 0.6885, 0.3547, 0.4349], ["Hf", 0.3261, 0.3501, 0.8257], ["Nb", 0.5224, 0.8501, 0.5501], ["O", 0.9656, 0.8152, 0.7646], ["O", 0.2841, 0.6754, 0.4347], ["Nb", 0.3968, 0.8385, 0.7189], ["O", 0.4153, 0.3451, 0.8695], ["O", 0.2252, 0.2314, 0.8472], ["O", 0.0856, 0.3482, 0.6199], ["O", 0.3131, 0.7717, 0.9155], ["O", 0.4015, 0.9781, 0.7001], ["O", 0.1591, 0.6492, 0.7655], ["O", 0.7248, 0.5176, 0.9145], ["O", 0.0297, 0.2027, 0.4929], ["Nb", 0.5582, 0.2585, 0.8731], ["O", 0.4371, 0.8591, 0.4142], ["O", 0.9729, 0.9751, 0.8244], ["O", 0.6457, 0.6397, 0.8296], ["Nb", 0.6664, 0.4988, 0.8207], ["O", 0.9386, 0.0595, 0.7602], ["O", 0.4701, 0.1278, 0.6554], ["O", 0.6331, 0.532, 0.4858], ["Nb", 0.2567, 0.5303, 0.7733], ["O", 0.2787, 0.5099, 0.9031], ["O", 0.5187, 0.0322, 0.789], ["O", 0.5365, 0.7414, 0.9548], ["O", 0.6182, 0.4554, 0.7778], ["O", 0.3487, 0.4301, 0.4172], ["O", 0.8435, 0.1472, 0.4396], ["O", 0.8222, 0.8068, 0.8202], ["O", 0.567, 0.1762, 0.9798], ["Nb", 0.8396, 0.9236, 0.5276], ["Nb", 0.7198, 0.9678, 0.6136], ["O", 0.6132, 0.4283, 0.8597], ["O", 0.4383, 0.8404, 0.7645], ["O", 0.7072, 0.9035, 0.8876], ["O", 0.8088, 0.4642, 0.8382], ["O", 0.4065, 0.4768, 0.7939], ["Nb", 0.9369, 0.6482, 0.5281], ["O", 0.5886, 0.9021, 0.7215], ["Nb", 0.5976, 0.6054, 0.9359], ["O", 0.7746, 0.755, 0.6963], ["O", 0.8453, 0.9782, 0.7045], ["O", 0.6679, 0.1033, 0.7024], ["O", 0.1925, 0.8148, 0.6246], ["O", 0.724, 0.8227, 0.5188], ["O", 0.2417, 0.0257, 0.6462], ["O", 0.7375, 0.9682, 0.7756], ["Nb", 0.7737, 0.415, 0.8843], ["O", 0.9754, 0.0027, 0.5172], ["O", 0.2037, 0.4299, 0.5604], ["O", 0.3817, 0.2566, 0.7877], ["O", 0.8549, 0.5166, 0.4391], ["O", 0.3778, 0.0791, 0.9535], ["O", 0.3656, 0.3848, 0.9767], ["O", 0.4822, 0.5172, 0.9262], ["O", 0.8021, 0.3549, 0.9712], ["Nb", 0.4718, 0.8716, 0.4632], ["O", 0.1809, 0.944, 0.9493], ["O", 0.2419, 0.8181, 0.7084], ["O", 0.0985, 0.6762, 0.8967], ["O", 0.8297, 0.913, 0.418], ["O", 0.9986, 0.9349, 0.6493], ["Hf", 0.0278, 0.0206, 0.9467], ["O", 0.0441, 0.6081, 0.497], ["O", 0.6541, 0.751, 0.7623], ["O", 0.4612, 0.1708, 0.7344], ["O", 0.1095, 0.1019, 0.9866], ["O", 0.2265, 0.9533, 0.4151], ["O", 0.1863, 0.1888, 0.435], ["Nb", 0.6621, 0.6827, 0.4987], ["Nb", 0.27, 0.0415, 0.4501], ["O", 0.6112, 0.937, 0.4479], ["O", 0.03, 0.7964, 0.6966], ["O", 0.0717, 0.1284, 0.9067], ["O", 0.6512, 0.0179, 0.9494], ["Nb", 0.5524, 0.0252, 0.685], ["O", 0.3256, 0.9058, 0.4743], ["O", 0.1897, 0.1764, 0.7548], ["Nb", 0.7497, 0.0175, 0.4437], ["Hf", 0.1466, 0.8997, 0.6653], ["O", 0.7903, 0.6111, 0.5223], ["O", 0.6011, 0.9308, 0.5813], ["O", 0.4859, 0.7458, 0.6934], ["O", 0.8049, 0.8592, 0.637], ["Nb", 0.636, 0.8625, 0.9276], ["O", 0.4858, 0.9341, 0.9225], ["O", 0.1197, 0.5064, 0.4315], ["O", 0.5577, 0.2363, 0.8259], ["O", 0.7431, 0.8359, 0.9591], ["O", 0.8484, 0.7087, 0.8835], ["O", 0.357, 0.8826, 0.9807], ["Nb", 0.8903, 0.9148, 0.7936], ["O", 0.631, 0.7154, 0.9001], ["O", 0.5979, 0.852, 0.8246], ["O", 0.2082, 0.6079, 0.9649], ["O", 0.2105, 0.6983, 0.5508], ["O", 0.1071, 0.023, 0.7041], ["O", 0.6271, 0.5746, 0.4089], ["O", 0.8902, 0.1289, 0.9503], ["O", 0.0261, 0.3156, 0.9667], ["O", 0.9364, 0.9346, 0.9827], ["O", 0.7751, 0.013, 0.4914], ["O", 0.9386, 0.7993, 0.5357], ["Hf", 0.3773, 0.383, 0.9233], ["Nb", 0.2087, 0.1599, 0.8895], ["O", 0.9844, 0.8982, 0.9124], ["O", 0.6009, 0.9379, 0.6509], ["Nb", 0.5201, 0.1088, 0.9398], ["O", 0.2962, 0.2393, 0.6104], ["O", 0.9088, 0.3648, 0.9022], ["O", 0.2152, 0.4665, 0.8163], ["Hf", 0.2275, 0.8349, 0.5763], ["O", 0.1575, 0.9692, 0.5579], ["O", 0.213, 0.0787, 0.4969], ["O", 0.5172, 0.735, 0.476]]}, "structure_after_r2scan": {"lattice_angstrom": [[12.219, 0.0, 0.0], [0.0, 12.219, 0.0], [0.0, 0.0, 38.756]], "sites_fractional": [["In", 0.976, 0.9688, 0.3896], ["In", 0.2571, 0.2829, 0.3925], ["In", 0.9738, 0.4693, 0.4027], ["In", 0.278, 0.7928, 0.3946], ["In", 0.5089, 0.0195, 0.3949], ["In", 0.7661, 0.2415, 0.3994], ["In", 0.4897, 0.4923, 0.3829], ["In", 0.7295, 0.7428, 0.4004], ["As", 0.1159, 0.3868, 0.3535], ["As", 0.3706, 0.1327, 0.3555], ["As", 0.1151, 0.8556, 0.3527], ["As", 0.3697, 0.6375, 0.3521], ["As", 0.6272, 0.3567, 0.3535], ["As", 0.8777, 0.1247, 0.3527], ["As", 0.6233, 0.8745, 0.3558], ["As", 0.8698, 0.6195, 0.3606], ["In", 0.0036, 0.2505, 0.3149], ["In", 0.2431, 0.9978, 0.3172], ["In", 0.9867, 0.7345, 0.315], ["In", 0.2493, 0.5027, 0.315], ["In", 0.4967, 0.2456, 0.3139], ["In", 0.7489, 0.9974, 0.316], ["In", 0.5044, 0.7527, 0.3147], ["In", 0.7463, 0.4984, 0.3174], ["As", 0.125, 0.125, 0.2759], ["As", 0.375, 0.375, 0.2759], ["As", 0.125, 0.625, 0.2759], ["As", 0.375, 0.875, 0.2759], ["As", 0.625, 0.125, 0.2759], ["As", 0.875, 0.375, 0.2759], ["As", 0.625, 0.625, 0.2759], ["As", 0.875, 0.875, 0.2759], ["In", 0.0, 0.0, 0.2365], ["In", 0.25, 0.25, 0.2365], ["In", 0.0, 0.5, 0.2365], ["In", 0.25, 0.75, 0.2365], ["In", 0.5, 0.0, 0.2365], ["In", 0.75, 0.25, 0.2365], ["In", 0.5, 0.5, 0.2365], ["In", 0.75, 0.75, 0.2365], ["As", 0.125, 0.375, 0.197], ["As", 0.375, 0.125, 0.197], ["As", 0.125, 0.875, 0.197], ["As", 0.375, 0.625, 0.197], ["As", 0.625, 0.375, 0.197], ["As", 0.875, 0.125, 0.197], ["As", 0.625, 0.875, 0.197], ["As", 0.875, 0.625, 0.197], ["In", 0.0, 0.25, 0.1576], ["In", 0.25, 0.0, 0.1576], ["In", 0.0, 0.75, 0.1576], ["In", 0.25, 0.5, 0.1576], ["In", 0.5, 0.25, 0.1576], ["In", 0.75, 0.0, 0.1576], ["In", 0.5, 0.75, 0.1576], ["In", 0.75, 0.5, 0.1576], ["As", 0.125, 0.125, 0.1182], ["As", 0.375, 0.375, 0.1182], ["As", 0.125, 0.625, 0.1182], ["As", 0.375, 0.875, 0.1182], ["As", 0.625, 0.125, 0.1182], ["As", 0.875, 0.375, 0.1182], ["As", 0.625, 0.625, 0.1182], ["As", 0.875, 0.875, 0.1182], ["In", 0.9986, 0.9981, 0.0779], ["In", 0.2522, 0.249, 0.0815], ["In", 0.9977, 0.5054, 0.0797], ["In", 0.2511, 0.7476, 0.0792], ["In", 0.5042, 0.0, 0.0778], ["In", 0.7519, 0.2446, 0.0793], ["In", 0.4997, 0.5047, 0.0802], ["In", 0.7434, 0.7543, 0.0775], ["As", 0.1388, 0.3862, 0.0426], ["As", 0.3681, 0.1257, 0.0406], ["As", 0.1262, 0.8679, 0.0397], ["As", 0.3854, 0.6331, 0.0383], ["As", 0.6203, 0.3734, 0.0433], ["As", 0.8711, 0.1228, 0.0372], ["As", 0.6381, 0.8932, 0.0351], ["As", 0.8744, 0.626, 0.0381], ["In", 0.0444, 0.2242, 0.0124], ["In", 0.2484, 0.9988, 0.0009], ["In", 0.9757, 0.7759, 1.0], ["In", 0.2716, 0.4949, 0.0017], ["In", 0.4715, 0.2774, 0.0058], ["In", 0.7807, 0.9959, 0.9855], ["In", 0.4903, 0.7813, 0.0007], ["In", 0.7612, 0.4752, 0.0053], ["O", 0.6813, 0.1797, 0.7601], ["O", 0.0013, 0.5796, 0.5599], ["O", 0.446, 0.3761, 0.7247], ["O", 0.547, 0.701, 0.5375], ["Nb", 0.9778, 0.7477, 0.908], ["Nb", 0.0109, 0.1834, 0.4443], ["O", 0.8482, 0.2205, 0.708], ["Nb", 0.2414, 0.637, 0.9167], ["Hf", 0.1536, 0.5529, 0.5312], ["O", 0.2566, 0.5148, 0.4917], ["O", 0.0921, 0.1824, 0.5588], ["O", 0.6669, 0.5696, 0.9737], ["O", 0.2961, 0.0226, 0.8917], ["O", 0.38, 0.8515, 0.5681], ["Nb", 0.9119, 0.2817, 0.9436], ["Hf", 0.3172, 0.2511, 0.7357], ["Nb", 0.3371, 0.9204, 0.9297], ["O", 0.3687, 0.5965, 0.7419], ["O", 0.7151, 0.2716, 0.8865], ["O", 0.5932, 0.5779, 0.7171], ["O", 0.9649, 0.6987, 0.9522], ["Nb", 0.6026, 0.881, 0.7763], ["Nb", 0.6382, 0.7287, 0.7117], ["Nb", 0.7062, 0.5009, 0.4425], ["Nb", 0.4913, 0.4982, 0.7454], ["Nb", 0.0999, 0.0326, 0.7542], ["Nb", 0.2537, 0.5255, 0.4439], ["Nb", 0.1556, 0.2956, 0.5863], ["Nb", 0.0907, 0.0688, 0.5255], ["O", 0.5446, 0.1149, 0.8846], ["O", 0.2313, 0.3973, 0.7435], ["Nb", 0.5372, 0.1669, 0.774], ["O", 0.7177, 0.7049, 0.4543], ["O", 0.1741, 0.8982, 0.7646], ["O", 0.2724, 0.2635, 0.9165], ["Hf", 0.7343, 0.7811, 0.8539], ["O", 0.2763, 0.2239, 0.6862], ["Hf", 0.1064, 0.7749, 0.7387], ["O", 0.5116, 0.2743, 0.9216], ["O", 0.807, 0.966, 0.5677], ["O", 0.033, 0.0341, 0.4354], ["O", 0.4983, 0.93, 0.5075], ["O", 0.9514, 0.302, 0.4167], ["O", 0.7353, 0.0913, 0.6239], ["O", 0.4021, 0.0769, 0.4385], ["Nb", 0.3128, 0.1446, 0.6479], ["O", 0.6553, 0.1075, 0.4101], ["Nb", 0.7926, 0.1093, 0.7269], ["Nb", 0.8897, 0.8578, 0.6731], ["O", 0.6945, 0.356, 0.4331], ["Hf", 0.3299, 0.3457, 0.8234], ["Nb", 0.5168, 0.8493, 0.5465], ["O", 0.9576, 0.8169, 0.7592], ["O", 0.2692, 0.6681, 0.4318], ["Nb", 0.3921, 0.8175, 0.718], ["O", 0.424, 0.3438, 0.8661], ["O", 0.2323, 0.2257, 0.8451], ["O", 0.0662, 0.3293, 0.6182], ["O", 0.3222, 0.7701, 0.913], ["O", 0.3966, 0.9565, 0.6989], ["O", 0.151, 0.6351, 0.7605], ["O", 0.7371, 0.515, 0.9085], ["O", 0.0226, 0.2006, 0.4898], ["Nb", 0.5638, 0.2549, 0.8695], ["O", 0.4306, 0.8557, 0.4105], ["O", 0.0249, 0.9947, 0.8008], ["O", 0.6886, 0.6395, 0.8263], ["Nb", 0.6843, 0.4965, 0.8169], ["O", 0.9281, 0.0609, 0.7518], ["O", 0.4598, 0.1092, 0.6526], ["O", 0.6218, 0.528, 0.4832], ["Nb", 0.2514, 0.5191, 0.7698], ["O", 0.2932, 0.509, 0.8989], ["O", 0.5285, 0.0227, 0.785], ["O", 0.5466, 0.7386, 0.9511], ["O", 0.617, 0.4566, 0.776], ["O", 0.3481, 0.4276, 0.4162], ["O", 0.8433, 0.1348, 0.439], ["O", 0.8507, 0.8551, 0.8258], ["O", 0.5718, 0.1781, 0.9776], ["Nb", 0.8278, 0.9167, 0.5244], ["Nb", 0.7144, 0.9597, 0.611], ["O", 0.6227, 0.4303, 0.8548], ["O", 0.4468, 0.8212, 0.7627], ["O", 0.7131, 0.9078, 0.8857], ["O", 0.8233, 0.445, 0.8336], ["O", 0.4024, 0.4719, 0.7907], ["Nb", 0.9265, 0.639, 0.5243], ["O", 0.5897, 0.8888, 0.7187], ["Nb", 0.6131, 0.6033, 0.9315], ["O", 0.7707, 0.7417, 0.6907], ["O", 0.837, 0.9694, 0.698], ["O", 0.6577, 0.0919, 0.6978], ["O", 0.192, 0.8086, 0.6225], ["O", 0.7066, 0.8175, 0.5188], ["O", 0.2295, 0.0213, 0.6469], ["O", 0.7421, 0.9572, 0.7702], ["Nb", 0.7859, 0.4065, 0.8802], ["O", 0.9624, 0.0001, 0.5134], ["O", 0.1834, 0.4201, 0.5593], ["O", 0.3848, 0.25, 0.7859], ["O", 0.8539, 0.5236, 0.4389], ["O", 0.3847, 0.0777, 0.9521], ["O", 0.3735, 0.3855, 0.9738], ["O", 0.4974, 0.5147, 0.9229], ["O", 0.8107, 0.354, 0.9696], ["Nb", 0.4612, 0.869, 0.4597], ["O", 0.1895, 0.9432, 0.9475], ["O", 0.2387, 0.7953, 0.7045], ["O", 0.1099, 0.6719, 0.8945], ["O", 0.8248, 0.9077, 0.4161], ["O", 0.9987, 0.9274, 0.6465], ["Hf", 0.035, 0.0195, 0.9449], ["O", 0.0362, 0.5924, 0.4947], ["O", 0.6671, 0.7414, 0.7586], ["O", 0.4579, 0.1576, 0.7323], ["O", 0.1165, 0.1008, 0.9843], ["O", 0.2251, 0.958, 0.4091], ["O", 0.1784, 0.1913, 0.4316], ["Nb", 0.6476, 0.677, 0.4972], ["Nb", 0.2599, 0.0401, 0.4463], ["O", 0.5987, 0.9381, 0.443], ["O", 0.0238, 0.7793, 0.692], ["O", 0.0815, 0.1259, 0.9047], ["O", 0.6569, 0.0193, 0.9471], ["Nb", 0.5451, 0.0091, 0.6823], ["O", 0.3128, 0.9005, 0.4687], ["O", 0.1967, 0.15, 0.7544], ["Nb", 0.742, 0.0129, 0.4409], ["Hf", 0.1431, 0.8875, 0.6643], ["O", 0.7783, 0.6062, 0.5194], ["O", 0.5955, 0.9293, 0.5782], ["O", 0.4828, 0.7355, 0.6906], ["O", 0.8054, 0.8505, 0.6319], ["Nb", 0.6417, 0.8623, 0.9256], ["O", 0.494, 0.9341, 0.9205], ["O", 0.1185, 0.485, 0.431], ["O", 0.5645, 0.2298, 0.8224], ["O", 0.7493, 0.8391, 0.9571], ["O", 0.865, 0.7074, 0.8798], ["O", 0.3652, 0.8788, 0.9784], ["Nb", 0.8974, 0.925, 0.7863], ["O", 0.646, 0.7168, 0.8966], ["O", 0.6138, 0.8415, 0.8209], ["O", 0.2194, 0.6022, 0.9617], ["O", 0.2063, 0.6897, 0.5494], ["O", 0.0999, 0.986, 0.7092], ["O", 0.6286, 0.5717, 0.4062], ["O", 0.899, 0.1283, 0.9486], ["O", 0.037, 0.3148, 0.9648], ["O", 0.9429, 0.9322, 0.9799], ["O", 0.7588, 0.0034, 0.4891], ["O", 0.9272, 0.792, 0.527], ["Hf", 0.3887, 0.3827, 0.9209], ["Nb", 0.2191, 0.1568, 0.8878], ["O", 0.9987, 0.8952, 0.9098], ["O", 0.5969, 0.9243, 0.6479], ["Nb", 0.5258, 0.1094, 0.9378], ["O", 0.2835, 0.23, 0.6087], ["O", 0.918, 0.3573, 0.8998], ["O", 0.2132, 0.4563, 0.813], ["Hf", 0.2232, 0.8269, 0.574], ["O", 0.1471, 0.9547, 0.5535], ["O", 0.2011, 0.0716, 0.4934], ["O", 0.5053, 0.7322, 0.472]]}, "definitions": "The barrier for holes is the channel's valence edge less the insulator's, and that for electrons is the insulator's conduction edge less the channel's. By our own rule, the glass's valence edge passes over one filled level for every 20 anions, which in oxides usually puts it 0.2 to 0.7 eV under the highest, and with nitrogen can put it further. Its conduction edge passes over up to as many empty levels that are spread over fewer than ten atoms.", "run_times": ["r²SCAN and HSE06 on the channel's crystal in our DFT code (8 atoms): 52 s on 16 vCPUs (AMD EPYC).", "melt, quench and vibrations of the glass with PET-MAD, 6 runs (102 atoms): 2,470 to 2,648 s each on 4 vCPUs (AMD EPYC).", "r²SCAN relaxation of the glass in our DFT code, 6 runs (102 atoms): 309 to 752 s each on 16 vCPUs (AMD EPYC, Intel Xeon).", "levels of the glass in our DFT code, once with HSE06 and twice with dielectric-dependent PBE0, 6 runs (102 atoms): 361 to 757 s each on 16 vCPUs (AMD EPYC, Intel Xeon).", "melt and quench of the insulator on the channel with PET-MAD, 10 runs (253 atoms): 1,070 to 1,550 s each on 16 vCPUs (AMD EPYC).", "r²SCAN relaxation of the stack in our DFT code, 10 runs (253 atoms): 475 to 1,030 s each on 16 vCPUs (AMD EPYC, Intel Xeon)."]}